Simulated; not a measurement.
{"formula": "Bi25FeO39", "space_group": "R3", "property": "barrier to an ion's migration", "of": {"ion": "Fe", "charge": 3, "mechanism": "vacancy", "path": "the easiest"}, "method": {"name": "a search for hops in the learned potential PET-OMat, which gave no path to be calculated in r²SCAN+U (U = 2.5 eV on Fe)", "program": "UPET 0.3.1 and ASE 3.30", "known_error": "Ions with a charge of over 2, whose supercells err more, weren't tested against measurements, but plain r²SCAN missed 15 measured barriers of other vacancies by 0.12 eV on average; none of those tests was on a magnet."}, "notes": ["Every barrier, place, length and energy here, but the perfect crystal's, comes from structures that the learned potential relaxed and DFT didn't.", "Within one search, any second potential only recalculates the energies, with no atom moved, and its figures aren't given here.", "The values leave out spin–orbit coupling.", "The remaining notes are on the crystal's structure and ground state.", "In our tests on oxides, the gap in r²SCAN with a U missed measured ones by 0.5 eV on average, and was about as often too wide as too narrow.", "With spin–orbit coupling a gap in r²SCAN+U is usually too narrow, so it needn't be nearer the real one than the gap without.", "r²SCAN+U can choose the wrong magnetic order, or give one to a crystal that really has none."], "caution": "The crystal's structure or ground state is in some doubt; see the notes after the results.", "structure": {"cell": {"a": 14.561, "c": 17.54}, "sites": [["Bi", "3a", 0, 0, 0], ["Bi", "9b", 0.0084, 0.8551, 0.1896], ["Bi", "9b", 0.0155, 0.8599, 0.6834], ["Bi", "9b", 0.038, 0.7694, 0.4642], ["Bi", "9b", 0.0394, 0.768, 0.9648], ["Bi", "9b", 0.1174, 0.3996, 0.7286], ["Bi", "9b", 0.1194, 0.3915, 0.2329], ["Bi", "9b", 0.1655, 0.4795, 0.5186], ["Bi", "9b", 0.1743, 0.0192, 0.3621], ["Fe", "3a", 0, 0, 0.5227], ["O", "3a", 0, 0, 0.215], ["O", "3a", 0, 0, 0.4151], ["O", "3a", 0, 0, 0.7155], ["O", "9b", 0.007, 0.3867, 0.1555], ["O", "9b", 0.0384, 0.6926, 0.7293], ["O", "9b", 0.0409, 0.6936, 0.2299], ["O", "9b", 0.0482, 0.2172, 0.7246], ["O", "9b", 0.0494, 0.3319, 0.9863], ["O", "9b", 0.0491, 0.2131, 0.2226], ["O", "9b", 0.0657, 0.1417, 0.06], ["O", "9b", 0.0576, 0.1389, 0.5645], ["O", "9b", 0.174, 0.7078, 0.9776], ["O", "9b", 0.1744, 0.7141, 0.4743], ["O", "9b", 0.2049, 0.4099, 0.1251], ["O", "9b", 0.2095, 0.7895, 0.6258]], "relaxed_in": "r²SCAN+U (U = 2.5 eV on Fe)", "starting_structure": "a calculated one from the Materials Project"}, "values": {"barrier_eV": null}, "ground_state": {"method": "r²SCAN+U", "program": "dft", "energy_above_hull_meV_per_atom": 7, "magnetic_order": "ferromagnetic", "kind_of_order_is_decided_in_this_method": false}, "notes_on_the_results": {"notes": ["No barrier is given, since Fe's sites don't join up through the crystal by hops of up to 7.7 Å, the longest that the search follows in so small a supercell.", "The search ran in the learned potential PET-OMat, in a supercell of 65 atoms that repeats every 10.2 Å, with the crystal's lattice held. The potential has no notion of charge.", "The vacancy is on a single site (1 atom of O has moved 1.3 Å).", "The remaining notes are on the crystal's structure and ground state.", "The magnetic order is undecided, since the lowest states are too close to rank with confidence. The spins lie 10.2 Å or more apart and hardly couple, so they would be paramagnetic at all but the lowest temperatures.", "The ground state's band edges weren't searched for again with spin–orbit coupling, so its gap with that may be too wide."]}, "run_times": {"this_property": ["The learned potential PET-OMat, relaxations and nudged elastic bands for a vacancy's hops, then single points of the smaller cell in MACE-MPA-0 (64 atoms, minima and saddles relaxed again with 259 atoms): 2.1 min on 16 vCPUs (AMD EPYC)."]}}